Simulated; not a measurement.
{"formula": "GaPTeS3", "space_group": "P1", "property": "band gap", "method": {"name": "HSE06, without phonons or spin–orbit coupling, but for the values that name the coupling", "program": "dft", "known_error": "In our tests on 150 semiconductors to which it gave 1 to 4 eV, HSE06 missed the measured gap by 0.3 eV on average, and was up to about 1 eV too narrow in ionic ones."}, "notes": ["The change that spin–orbit coupling makes to the gap is from HSE06 made self-consistent with it.", "Coordinates of k are in the reciprocal axes of the conventional cell."], "values": {"band_gap_eV": 2.18, "gap_type": "indirect", "valence_top_at": "zone-boundary point k = (0.5, −0.5, 0)", "conduction_bottom_at": "zone-boundary point k = (0, 0, 0.5)", "least_direct_gap_eV": 2.54, "least_direct_gap_at": "zone-boundary point k = (0, 0, 0.5)", "band_gap_with_spin_orbit_eV": 2.18, "least_direct_gap_with_spin_orbit_eV": 2.53}, "structure": {"cell": {"a": 5.595, "b": 5.894, "c": 5.936, "alpha": 115.59, "beta": 117.56, "gamma": 90.86}, "sites": [["Ga", "1a", 0, 0, 0], ["P", "1a", 0.2647, 0.7768, 0.5118], ["Te", "1a", 0.8523, 0.4099, 0.2385], ["S", "1a", 0.1552, 0.091, 0.7406], ["S", "1a", 0.3665, 0.8762, 0.2682], ["S", "1a", 0.5955, 0.6699, 0.7508]], "relaxed_in": "r²SCAN+rVV10", "starting_structure": "a calculated one from the Open Quantum Materials Database"}, "ground_state": {"method": "r²SCAN+rVV10", "program": "dft", "energy_above_hull_meV_per_atom": 74, "band_gap_eV": 1.59, "band_gap_with_spin_orbit_eV": 1.59, "magnetic_order": "none"}, "run_times": {"this_property": ["HSE06 single point with band energies, 2 runs (6 atoms, bands at 2 k-points): 11 s (3×3×3 k-mesh) and 15 s (4×4×4 k-mesh) on 16 vCPUs (AMD EPYC).", "HSE06+SOC single point with band energies (6 atoms, 3×3×3 k-mesh, bands at 2 k-points): 40 s on 16 vCPUs (AMD EPYC).", "Together these used 18 vCPU-minutes."]}}